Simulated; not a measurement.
{"formula": "WNi4", "space_group": "I4/m", "property": "core-level shift in X-ray photoemission", "of": {"line": "W 4f", "reference": "tungsten, in space group 229"}, "method": {"name": "r²SCAN without spin–orbit coupling, with a core electron lifted to the Fermi level on one atom in a supercell of 40 atoms, and the valence electrons relaxed (ΔSCF). Our own script subtracts the reference crystal's result", "program": "VASP 6.6.1", "known_error": "In our tests on 43 lines of metals it missed the measured shifts by 0.3 eV on average, and Pd's and Pt's in intermetallics were about 0.6 too high."}, "notes": ["A positive shift is a higher binding energy than the reference's. The initial-state part is from the level's depth in the ground state, and the screening part is positive where the hole is screened less well than in the reference. Satellites, vibrations and surfaces are left out.", "The level's depth is from the crystal's own cell, and the screening part from two runs of the supercell with the same settings, with the hole and without. There the hole's atom is a species of its own, and the others may have softer PAW files.", "The reference was calculated at its measured structure."], "structure": {"cell": {"a": 5.685, "c": 3.514}, "sites": [["W", "2a", 0, 0, 0], ["Ni", "8h", 0.1989, 0.4006, 0]], "relaxed_in": "r²SCAN", "starting_structure": "a measured one from the Crystallography Open Database"}, "values": {"binding_energy_from_the_fermi_level_eV": 31.43, "binding_energy_shift_eV": 0.03, "initial_state_part_eV": 0.2, "screening_part_eV": -0.18, "counted_from": "the Fermi level", "reference_counted_from": "the Fermi level"}, "ground_state": {"method": "r²SCAN", "program": "our DFT code", "energy_above_hull_meV_per_atom": 0, "magnetic_order": "none"}, "run_times": {"this_property": ["VASP, r²SCAN ground state with its core levels, 2 runs: 26 s (1 atom, 24×24×24 k-mesh) and 1.8 min (5 atoms, 1,440 k-points) on 16 vCPUs (AMD EPYC).", "VASP, r²SCAN ΔSCF core-level binding energy from a ground state and a core-hole run, 2 runs (4×4×4 k-mesh): 5.2 min (27 atoms) and 12 min (40 atoms) on 16 vCPUs.", "Together these used 5.2 vCPU-hours.", "Its runs, timed or not, include those on its reference."]}}